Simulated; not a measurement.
{"formula": "RuZn7", "space_group": "Fm-3m", "property": "optical response and colour of a metal", "method": {"name": "r²SCAN", "program": "dft", "known_error": "In our tests on 21 metals, its reflectance near 633 nm missed the measured one by 4 percentage points in the median, but by 19 to 28 in copper, TiN and AuAl₂, and in an earlier test by 38 in VN."}, "notes": ["The spectrum is that of independent particles, without local fields or spin–orbit coupling. The free electrons' damping isn't calculated, but taken as 0.1 eV. The transitions between bands are smeared by 0.1 eV, and their lifetimes, which would smooth peaks and dips, are left out.", "A reflectance is a flat surface's at normal incidence, and the colour is that of its mirror reflection in daylight. They and ε are means over polarisations. The film is free-standing and has that mean ε, and the sunlight is AM1.5G. The sphere is far smaller than the wavelength, and a value for a range is a mean over photon energy. The dip is the lowest clear local minimum from 390 to 750 nm, and its place is only rough.", "These are the figures of the magnetic order that is given, and can change much with that order. The plasma energy and colour can be far off if the moments are false.", "The lowest plasmon is taken as the first energy at which ε₁ rises through zero with an ε₂ under 2, or under 5 if that zero is sharp. The strongest peak of energy loss can lie far higher. Over 8 eV ε₁ often grazes zero, so the plasmon can be many eV wide, and another zero could have counted. Its energy hasn't been tested against measurement."], "caution": "The crystal's structure or ground state is in some doubt; see the notes after the results.", "values": {"unscreened_plasma_energy_of_free_electrons_eV": 5.01, "lowest_plasmon_eV": 13.63, "interband_onset_eV": null, "reflectance_percent": {"450 nm": 59, "550 nm": 64, "633 nm": 55, "650 nm": 53}, "permittivity_at_633_nm": {"ε1": 15, "ε2": 29}, "dip_in_reflectance": {"wavelength_nm": 730, "reflectance_percent": 50}, "interband_ε2": {"0.5 eV": 28, "0.75 eV": 26, "1 eV": 29, "1.25 eV": 32, "1.5 eV": 24, "2 eV": 31, "3 eV": 23, "5 eV": 8.5}, "colour_CIELAB": {"L*": 82, "a*": -4, "b*": 2, "C*": 5}, "sunlight_absorbed_by_an_opaque_piece_percent": 40, "daylight_through_a_10_nm_film_percent": 12, "absorption_of_a_small_sphere_in_water_um2_per_um3": {"400 to 700 nm": 9.1, "700 to 1350 nm": 4.8}, "mean_interband_ε2_from_800_to_2500_nm": 28}, "structure": {"cell": {"a": 7.603}, "sites": [["Ru", "4a", 0, 0, 0], ["Zn", "4b", 0.5, 0.5, 0.5], ["Zn", "24d", 0, 0.25, 0.25]], "relaxed_in": "r²SCAN", "starting_structure": "a calculated one from the Alexandria database"}, "ground_state": {"method": "r²SCAN", "program": "dft", "energy_above_hull_meV_per_atom": 57, "magnetic_order": "ferromagnetic", "kind_of_order_is_decided_in_this_method": false}, "notes_on_the_results": {"notes": ["The mean ε₁ first rises through zero at 0.93 eV, but with an ε₂ of 32 that is too damped to count as a plasmon. The lowest zero that is sharp, or has little loss, is the plasmon at 13.63 eV.", "Up to 8 eV, the mean ε₂ of the transitions between bands has local peaks of 33 at 1.2 eV and 40 at 2.2 eV. It is already over 1 at 0.3 eV, the lowest energy that is looked at, so no onset is given. A clear window, in which it stays under 1 just above the plasmon, is looked for only where the plasmon lies under 5 eV.", "Between 0.5 and 5 eV, a small sphere of it in water absorbs with its most prominent peak at 1.60 eV, where its cross-section for each volume is 6.7 μm² per μm³ and ε is 5.5 + 22i. By 5 eV that cross-section has risen further, to 52. The sphere's plasmon needs ε₁ near −3.5 and a small ε₂.", "The remaining notes are on the crystal's structure and ground state.", "The magnetic order is undecided, since the lowest states are too close to rank with confidence. DFT often gives a metal weak moments that the real one lacks, so this one's may not be real."]}, "run_times": {"this_property": ["r²SCAN single point with independent-particle optics (8 atoms, 9×9×9 k-mesh, 92 bands, k·p interpolation between the k-points, spin-polarised): 29 s on 4 vCPUs (AMD EPYC)."]}}